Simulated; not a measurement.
{"formula": "Li4SrBi2", "space_group": "R-3m", "property": "refractive index and optical absorption", "method": {"name": "r²SCAN with spin–orbit coupling, by independent particles, with the shift that would give HSE06's gap without the coupling, and without excitons, local fields or phonons", "program": "dft", "known_error": "In our tests it missed 15 measured gaps of compounds of Tl, Pb or Bi by 0.4 eV on average, mostly too low, and eight refractive indices were 4% too high."}, "notes": ["Each transition is smeared by 0.1 eV, which limits how well an onset is placed.", "The remaining notes are on the crystal's structure and ground state.", "Without spin–orbit coupling, the gap in r²SCAN of a compound of Pb, Bi or Po can be far wider than the real one, as it is in PbTe and Bi₂Te₃.", "With spin–orbit coupling a gap in r²SCAN is usually too narrow, so it needn't be nearer the real one than the gap without."], "structure": {"cell": {"a": 4.812, "c": 25.77}, "sites": [["Li", "6c", 0, 0, 0.1366], ["Li", "6c", 0, 0, 0.4286], ["Sr", "3a", 0, 0, 0], ["Bi", "6c", 0, 0, 0.2488]], "relaxed_in": "r²SCAN", "starting_structure": "a calculated one, made by putting other elements into a structure from the Materials Project or the Crystallography Open Database and relaxing it with the learned potential PET-OMat"}, "values": {"refractive_index_at_long_wavelengths": 3.2, "electronic_permittivity": 10.2, "refractive_index_at_589_nm": 4.36, "birefringence_at_long_wavelengths": 0.115, "birefringence_at_589_nm": 0.005, "abbe_number": null, "onset_of_direct_absorption_at_1_per_μm_eV": 1.0, "onset_above_band_gap_eV": 0.59, "onset_of_direct_absorption_at_10_per_μm_eV": 1.89, "direct_absorption_at_589_nm_per_μm": 28, "efficiency_of_an_ideal_solar_cell_0.5_μm_thick_by_direct_absorption_percent": 7.0}, "ground_state": {"method": "r²SCAN", "program": "dft", "energy_above_hull_meV_per_atom": 0, "magnetic_order": "none"}, "notes_on_the_results": {"notes": ["Every transition is moved down by 0.03 eV, which without the coupling would make the least direct gap 1.26 eV, as in HSE06. The coupling narrows r²SCAN's least direct gap by 0.56 eV, to 0.73 eV, which the shift makes 0.70 eV. It narrows r²SCAN's band gap by 0.58 eV, and the same change turns the 0.99 eV in HSE06 into 0.41 eV.", "The polarisations' onsets lie close together: their spread, from where one reaches 1 per μm to where all do, is 0.07 eV.", "Up to 8 eV, the mean ε₂, smoothed by 0.1 eV, has a peak of 14 at 2.3 eV.", "Light of 589 nm lies above the direct gap, so the index there is the real part of a complex one, which we haven't tested and which can change fast with the wavelength. The mean index doesn't rise from 656 nm to 486, where it is 4.27 and 3.22, so it has no Abbe number.", "Sunlight (AM1.5G) offers 66.9 mA/cm² above the band gap of 0.41 eV, of which a film 500 nm thick on a mirror, with no reflection at its front, absorbs 49.4 by direct transitions. With only the radiative loss of a perfect absorber with that gap, a film's efficiency would be 7.0%.", "Without the coupling, by the same functional and shift, absorption would reach 1 per μm at 1.49 eV, which is 0.50 eV above its band gap of 0.99 eV; the spread between polarisations would be 0.13 eV; at 589 nm the absorption would be 6.1 per μm and the index 4.24; a film's efficiency would be 19.7%."]}, "run_times": {"this_property": ["r²SCAN single point (7 atoms, 50 k-points): 6 s on 4 vCPUs (Intel Xeon).", "HSE06 single point with band energies (7 atoms, 108 k-points, bands at 1 k-point): 18 s on 16 vCPUs (Intel Xeon).", "r²SCAN+SOC single point with band energies (7 atoms, 108 k-points, with a search for the band edges over many further k-points): 5 s on 16 vCPUs (Intel Xeon).", "r²SCAN+SOC ground state and band symmetries (7 atoms, 6×6×6 k-mesh): 35 s on 16 vCPUs (Intel Xeon).", "r²SCAN+SOC single point with independent-particle optics (7 atoms, 196 k-points, 12,544-point k-mesh for the optics, 128 bands): 3.8 min on 16 vCPUs (AMD EPYC).", "r²SCAN single point with independent-particle optics (7 atoms, 196 k-points, 12,544-point k-mesh for the optics, 64 bands): 39 s on 16 vCPUs (Intel Xeon).", "r²SCAN single point with independent-particle optics (7 atoms, 242 k-points, 121-point k-mesh for the optics, 64 bands, k·p interpolation between the k-points): 46 s on 4 vCPUs (Intel Xeon).", "Together these used 89 vCPU-minutes."]}}